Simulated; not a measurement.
{"formula": "Ca2Nb2O7", "space_group": "P2_1", "property": "spin–orbit splittings at the band edges", "method": {"name": "r²SCAN with spin–orbit coupling", "program": "dft", "known_error": "In our tests on 11 semiconductors with no atom heavier than tellurium, r²SCAN's split-off energies were typically 5% under the measured ones (in Carrier and Wei, arXiv:cond-mat/0403409), while its gaps are usually too narrow, and its spin splittings have had only one test against measurement (Sakano et al., arXiv:1205.3005)."}, "notes": ["The bands, and so the gap, were made self-consistent with spin–orbit coupling, with no atom moved.", "Coordinates of k are in the reciprocal axes of the conventional cell.", "The remaining notes are on the crystal's structure and ground state.", "In a wide-gap oxide of Ti, V, Nb, Ta, Mo or W, the gap in r²SCAN is typically 0 to 15% below the measured edge of absorption, by our tests."], "structure": {"cell": {"a": 7.677, "b": 5.484, "c": 13.432, "beta": 98.31}, "sites": [["Ca", "2a", 0.1398, 0, 0.0661], ["Ca", "2a", 0.2299, 0.4196, 0.4143], ["Ca", "2a", 0.2829, 0.9035, 0.6233], ["Ca", "2a", 0.3582, 0.4278, 0.8982], ["Nb", "2a", 0.0323, 0.4177, 0.616], ["Nb", "2a", 0.0784, 0.9368, 0.823], ["Nb", "2a", 0.4119, 0.4411, 0.1742], ["Nb", "2a", 0.474, 0.9172, 0.382], ["O", "2a", 0.0163, 0.0981, 0.6807], ["O", "2a", 0.05, 0.6867, 0.52], ["O", "2a", 0.0731, 0.206, 0.9047], ["O", "2a", 0.1171, 0.6111, 0.7244], ["O", "2a", 0.1358, 0.716, 0.9269], ["O", "2a", 0.1729, 0.3327, 0.1942], ["O", "2a", 0.2225, 0.9837, 0.3899], ["O", "2a", 0.2716, 0.3152, 0.5873], ["O", "2a", 0.3269, 0.0068, 0.8022], ["O", "2a", 0.3664, 0.7328, 0.1148], ["O", "2a", 0.4128, 0.2373, 0.0618], ["O", "2a", 0.4276, 0.5948, 0.3215], ["O", "2a", 0.4608, 0.685, 0.5213], ["O", "2a", 0.4963, 0.6081, 0.7274]], "relaxed_in": "r²SCAN", "starting_structure": "a calculated one from the Materials Project"}, "values": {"r²SCAN_gap_without_the_coupling_eV": 3.6, "r²SCAN_gap_with_the_coupling_eV": 3.59, "valence_top_at": "near k = (0.01, 0, 0.03)", "conduction_bottom_at": "near k = (0.01, 0, 0.03)", "valence_spin_splitting_meV": 2, "valence_spin_splitting_coefficient_α_eV_Å": 0.06, "conduction_spin_splitting_meV": 1, "conduction_spin_splitting_coefficient_α_eV_Å": "under 0.05"}, "measured": ["Measured on Ca2Nb2O7 (phase not stated): band gap 4.3 eV (powder)."], "ground_state": {"method": "r²SCAN", "program": "dft", "energy_above_hull_meV_per_atom": 0, "magnetic_order": "none"}, "notes_on_the_results": {"notes": ["Without the coupling, neither edge is a threefold level that lies clear of the other bands, so no split-off energy is given.", "Spins at the valence edge: the band's two branches lie 2.0 meV apart. The edge lies 0.018 Å⁻¹ from Γ, where time reversal makes them meet, and under 1 meV higher than the band there. Near Γ they part by 2αk, with a linear coefficient α of 0.06 eV Å roughly along [3 0 2] and next to nothing across it. The spins keep mostly to one axis, roughly along [1 0 −1]. Their component along it makes up 99% of their squared length, with each direction of k weighted by its splitting squared. But the spin–orbit field that splits the branches keeps less to one axis than the spins do, since they follow it more fully along some axes than along others. The field's share, which is the largest α² over the sum of α² along α's three principal axes, is 95%, and counts as the overall share.", "Spins at the conduction edge: the band's two branches lie within 1 meV of each other. Near Γ they have no splitting that is linear in k, or one with a coefficient under 0.05 eV Å."]}, "run_times": {"this_property": ["r²SCAN+SOC single point with band energies (44 atoms, 18 k-points, with a search for the band edges): 89 min on 16 vCPUs (AMD EPYC)."]}}